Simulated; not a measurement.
{"formula": "InGeO3", "space_group": "P-31m", "property": "Seebeck coefficient against doping and temperature", "of": {"carriers": "holes"}, "method": {"name": "Boltzmann equation at a constant relaxation time, on r²SCAN's bands with spin–orbit coupling", "program": "The DFT code and BoltzTraP2 26.3.1", "known_error": "In our only tests with gaps over 1 eV in r²SCAN, on three oxides and TiCoSb, whose gaps reach 2.2 eV, it fell short of all 14 measured coefficients, typically by a third."}, "notes": ["BoltzTraP2 interpolated the bands from 175 k-points that symmetry leaves distinct, and misses further points near the edges by about 1 meV.", "Each mass is that of one parabolic band with as many holes and the same conductivity or Seebeck coefficient.", "The values without an axis are for grains of all orientations side by side.", "While one sign of carrier conducts, the coefficient depends on how the relaxation time changes with energy, and not on its length. The second set of values has scattering in proportion to the density of states, which in doped crystals missed measurements by more, nearly always falling short, and sometimes had the wrong sign.", "Doping only moves the Fermi level in the static crystal's bands, which is crude at 10²¹ per cm³. Phonon drag and polarons are left out, and whether the crystal can be so doped or so heated isn't calculated.", "The remaining notes are on the crystal's structure and ground state.", "The gap of an oxide of Zn, Cd, In or tetravalent Sn in r²SCAN is often half the real one."], "caution": "Some of these results are doubtful; see the notes after them.", "structure": {"cell": {"a": 5.316, "c": 5.959}, "sites": [["In", "2c", "1/3", "2/3", 0], ["Ge", "2e", 0, 0, 0.2967], ["O", "6k", 0.317, 0, 0.1973]], "relaxed_in": "r²SCAN", "starting_structure": "a calculated one from the Alexandria database"}, "values": {"net_doping_per_cm3": [1e+18, 1e+19, 1e+20, 1e+21], "seebeck_coefficient_microvolt_per_K": {"300 K": [572, 375, 190, 71], "600 K": [678, 480, 287, 126], "900 K": [736, 538, 342, 160]}, "seebeck_coefficient_with_scattering_by_density_of_states_microvolt_per_K": {"300 K": [510, 314, 134, 22], "600 K": [608, 410, 219, 82], "900 K": [678, 480, 287, 135]}, "seebeck_coefficient_by_axis_microvolt_per_K": {"a": {"300 K": [571, 374, 188, 63], "600 K": [669, 471, 277, 109], "900 K": [719, 521, 324, 140]}, "c": {"300 K": [573, 376, 191, 75], "600 K": [683, 485, 292, 133], "900 K": [743, 545, 349, 167]}}, "conductivity_over_relaxation_time_1e18_per_ohm_m_s": {"300 K": [0.031, 0.31, 3.0, 26], "600 K": [0.028, 0.28, 2.7, 24], "900 K": [0.025, 0.25, 2.5, 23]}, "conductivity_over_relaxation_time_by_axis_1e18_per_ohm_m_s": {"a": {"300 K": [0.015, 0.15, 1.5, 12], "600 K": [0.013, 0.13, 1.3, 11], "900 K": [0.012, 0.12, 1.1, 9.8]}, "c": {"300 K": [0.062, 0.61, 6.0, 53], "600 K": [0.057, 0.56, 5.6, 52], "900 K": [0.053, 0.53, 5.3, 50]}}, "fermi_level_below_the_valence_band_top_eV": {"300 K": [-0.11, -0.05, 0.03, 0.17], "600 K": [-0.27, -0.15, -0.03, 0.15], "900 K": [-0.47, -0.29, -0.1, 0.12]}, "conductivity_mass_in_electron_masses": {"300 K": [0.91, 0.92, 0.94, 1.1], "600 K": [1.0, 1.0, 1.0, 1.2], "900 K": [1.1, 1.1, 1.1, 1.2]}, "seebeck_mass_in_electron_masses": {"300 K": [1.8, 1.8, 1.9, 2.4], "600 K": [2.1, 2.1, 2.1, 2.4], "900 K": [2.2, 2.2, 2.2, 2.2]}, "highest_power_factor_over_relaxation_time_1e10_W_per_m_K2_s": {"300 K": 13, "600 K": 39, "900 K": 59}, "doping_at_that_power_factor_per_cm3": {"300 K": 1e+21, "600 K": 9e+20, "900 K": 1e+21}, "seebeck_coefficient_at_that_power_factor_microvolt_per_K": {"300 K": 71, "600 K": 130, "900 K": 160}, "with_a_coefficient_of_at_least_100_microvolt_per_K": {"highest_power_factor_over_relaxation_time_1e10_W_per_m_K2_s": {"300 K": 12}, "doping_at_that_power_factor_per_cm3": {"300 K": 4e+20}, "seebeck_coefficient_at_that_power_factor_microvolt_per_K": {"300 K": 101}}, "gap_of_these_bands_eV": 1.92}, "ground_state": {"method": "r²SCAN", "program": "dft", "energy_above_hull_meV_per_atom": 82, "magnetic_order": "none"}, "notes_on_the_results": {"notes": ["The bands have a gap of 1.92 eV, against a gap of 1.92 eV without spin–orbit coupling.", "Within 0.3 eV of their top, the valence bands have maxima at a point near k = (0.67, −0.33, 0.32) (2 valleys). Here k is in the reciprocal axes of the conventional cell. Valleys with a barrier of under 15 meV between them count as one.", "The highest power factor is sought among the dopings of 10¹⁷ to 10²¹ per cm³ that give the coefficient the carriers' own sign, and leave the Fermi level within 0.5 eV of the gap. At 300 and 900 K it is still rising at one of those limits. At 300 K its coefficient is under 100 μV/K in size, so the carriers' own conduction of heat would leave a poor thermoelectric."]}, "run_times": {"this_property": ["r²SCAN+SOC single point with band energies, 3 runs (10 atoms, 81 k-points): from 8 s (bands at 34 k-points) to 19 s (bands at 137 k-points) on 16 vCPUs (AMD EPYC), summing to 37 s.", "BoltzTraP2, band interpolation and Boltzmann transport (10 atoms, 3 bands, 175 irreducible k-points): 4 s on 4 vCPUs (AMD EPYC).", "BoltzTraP2, band interpolation and search for valleys (10 atoms, 3 bands, 175 irreducible k-points): 3 s on 4 vCPUs (AMD EPYC).", "Together these used 10 vCPU-minutes."]}}